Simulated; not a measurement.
{"formula": "Sc3RhIn2", "space_group": "Cmmm", "property": "electric field gradients and quadrupole couplings", "method": {"name": "r²SCAN", "program": "dft", "known_error": "In our tests on 74 crystals, 83 quadrupole couplings of various elements lay typically 10% from the measured ones, and within 25% four times in five, though small ones can be far off."}, "notes": ["The gradients are for atoms at rest. Vzz is the tensor's principal value of largest size. A coupling is the size of eQVzz/h, for the isotope's tabulated quadrupole moment Q (Stone, IAEA, INDC(NDS)-0833, 2021). A site's number counts its element's sites in the structure's order.", "Spin–orbit coupling is left out, which can move the gradients at and beside In. In our tests it moved some heavy elements' by next to nothing, and Bi's in Bi₂Se₃ by over half."], "caution": "Some of these results are doubtful; see the notes after them.", "values": {"sites": {"Sc1": {"Vzz_1e21_V_per_m2": 1.93, "asymmetry": 0.25, "isotope": "45Sc", "quadrupole_coupling_size_MHz": 10.3, "highest_NQR_line_MHz": 2.19}, "Sc2": {"Vzz_1e21_V_per_m2": 1.55, "asymmetry": 0.85, "isotope": "45Sc", "quadrupole_coupling_size_MHz": 8.25, "highest_NQR_line_MHz": 1.63}, "Rh": {"Vzz_1e21_V_per_m2": -2.72, "asymmetry": 0.25}, "In1": {"Vzz_1e21_V_per_m2": 8.19, "asymmetry": 0.52, "Vzz_axis": "along c", "isotope": "115In", "quadrupole_coupling_size_MHz": 153, "highest_NQR_line_MHz": 24.9}, "In2": {"Vzz_1e21_V_per_m2": 5.09, "asymmetry": 0.57, "Vzz_axis": "along b", "isotope": "115In", "quadrupole_coupling_size_MHz": 95.1, "highest_NQR_line_MHz": 15.4}, "In3": {"Vzz_1e21_V_per_m2": 3.15, "asymmetry": 0.93, "Vzz_axis": "along a", "isotope": "115In", "quadrupole_coupling_size_MHz": 58.8, "highest_NQR_line_MHz": 9.07}}}, "structure": {"cell": {"a": 4.814, "b": 14.63, "c": 6.972}, "sites": [["Sc", "4k", 0, 0, 0.2389], ["Sc", "8n", 0, 0.3246, 0.2183], ["Rh", "4i", 0, 0.1464, 0], ["In", "2b", 0.5, 0, 0], ["In", "2c", 0.5, 0, 0.5], ["In", "4j", 0, 0.1654, 0.5]], "relaxed_in": "r²SCAN", "starting_structure": "a calculated one from the Alexandria database"}, "ground_state": {"method": "r²SCAN", "program": "dft", "energy_above_hull_meV_per_atom": 62, "magnetic_order": "none"}, "notes_on_the_results": {"notes": ["By Löwdin's projections, In1's p orbital along the axis of Vzz holds 0.80 electrons, and the two across it 0.97 each on average; In2's p orbital along the axis of Vzz holds 0.82 electrons, and the two across it 0.85 each on average; In3's p orbital along the axis of Vzz holds 0.82 electrons, and the two across it 0.90 each on average. These counts move charge from anions to cations, so they compare only between sites with like neighbours, and to about 0.03 electron. In our tests an imbalance of under 0.2 electron followed the gradient poorly.", "At Sc1, Sc2 and Rh, a coarser mesh of k-points may change the gradient by up to a quarter, or by 0.04 × 10²¹ V/m² where it is small.", "Where the asymmetry is near 1, Vzz's sign and axis say little."]}, "run_times": {"this_property": ["r²SCAN single point with electric field gradients, 2 runs (12 atoms): 11 s (360 k-points) and 19 s (750 k-points) on 16 vCPUs (AMD EPYC).", "r²SCAN single point (12 atoms, 360 k-points): 15 s on 16 vCPUs (AMD EPYC).", "Together these used 12 vCPU-minutes."]}}